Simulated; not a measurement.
{"formula": "La", "space_group": "P6_3/mmc", "property": "dilute substitutional solute", "of": {"solute": "Sr"}, "method": {"name": "r²SCAN supercell, relaxed in a fixed cell and corrected for its strain", "program": "dft", "known_error": "In pure non-magnetic metals, plain r²SCAN missed 22 measured heats of solution by 0.13 eV on average and up to 0.5, 32 changes of volume by 0.6 Å³ and up to 3.8, with transition metals' the worst, and 18 bindings with a vacancy by 0.07 eV and up to 0.2, and all three heats at saturation were 0.3 to 0.7 eV too high."}, "notes": ["Those differ slightly, which adds to the error of any difference between the runs, and can by itself fail a check.", "One atom of Sr took the place of one of La in a supercell of 48 atoms that repeats every 12.0 Å, and the atoms were relaxed in the fixed cell. Each of two unlike sites was calculated.", "An element's sites are numbered in the order in which the structure lists them."], "structure": {"cell": {"a": 3.782, "c": 12.036}, "sites": [["La", "2a", 0, 0, 0], ["La", "2c", "1/3", "2/3", 0.25]], "relaxed_in": "r²SCAN", "starting_structure": "a measured one from the Crystallography Open Database"}, "values": {"replaces": "La", "site": ["La", "2c", "1/3", "2/3", 0.25], "heat_of_solution_from_its_element_eV": 0.46, "heat_of_solution_at_saturation_eV": 0.46, "change_of_volume_Å3_per_solute_atom": 13.6, "strongest_binding_with_a_neighbouring_vacancy_eV": null}, "ground_state": {"method": "r²SCAN", "program": "dft", "energy_above_hull_meV_per_atom": 0, "magnetic_order": "none"}, "notes_on_the_results": {"notes": ["With a lone vacancy of La1, a check fails. One La lies 9.7 Å away, about as far as the supercell reaches, yet its bond to one La, which is 8.9 Å from the defect, goes from 3.78 to 3.51 Å. So the distortion may be that of the defect and its copies together, and a lone one's may differ. The crystal itself has a lower form, into which the defect lets it relax. With the atom put back, the supercell of 48 atoms relaxes to 5 meV per atom under the crystal, or 0.24 eV in all. There La has moved furthest, by 0.30 Å, and to within 0.1 Å the space group is P6_3/m. In a metal, so small a gain may come from the sampling of k-points. So any figure below for the binding energy is only as calculated, and doesn't count as a value.", "Its heat of solution on La2 is 0.46 eV, counted from fcc Sr (space group Fm-3m, ferromagnetic in r²SCAN, unlike the real metal; the moments lower that metal by about 8 meV per Sr atom). The heat would be 0.46 eV on La1. None of the compounds of Sr that were calculated would form first, so the heat at saturation is the same. The higher the heat at saturation, the less dissolves.", "With the Sr on La2, relaxing moves the nearest atoms: 12 La by 0.09 Å outwards on average. The Sr stays on the site, and as nearest neighbours has 12 La at 3.84 Å. By the cell's stress and the host's bulk modulus, each atom of Sr would swell the crystal by 13.6 Å³, or 36% of a mean atom's volume. This state has no moments, and no run started with one on the solute.", "On La1 the Sr would change the volume by +14.4 Å³, and has 12 La at 3.84 to 3.90 Å.", "Its binding energy with a vacancy of La2 at 3.78 Å is 0.10 eV, so they attract. There the Sr, which is on La2, moves 0.72 Å towards the empty site, which is 19% of the way. That is counted from the solute and the vacancy in cells of their own, with every cell corrected for its strain. A lone vacancy takes 1.43 eV on La2 and 1.52 eV on La1. In the cell that gives the binding of 0.10 eV, one La lies 8.3 Å away, about as far as the supercell reaches, yet its bond to one La, which is 6.4 Å from the defect, goes from 3.61 to 3.51 Å. So the distortion may be that of the defect and its copies together, and a lone one's may differ. No binding was calculated with the Sr on La1, where its heat is within 0.1 eV of the lowest.", "With a vacancy of La1 at 3.72 Å, the Sr moves over half way into the empty site, and the cell lies 0.19 eV under the two apart. That can part into other defects than those two, so it isn't counted as a binding, though it may be bound.", "With a vacancy of La1 at 3.72 Å, a check fails. The crystal itself has a lower form, into which the defect lets it relax. With the atom put back, the supercell of 48 atoms relaxes to 5 meV per atom under the crystal, or 0.24 eV in all. There La has moved furthest, by 0.30 Å, and to within 0.1 Å the space group is P6_3/m. In a metal, so small a gain may come from the sampling of k-points. That bears only on the figures for a pair that doesn't count.", "No site between the atoms was calculated. Each cell was relaxed again after the Sr, or a lone vacancy's neighbour, had been pushed 0.3 Å off its place, so that no symmetry could hold it. That lowered the cell's energy by 0.19 eV for the pair with a vacancy of La1 at 3.72 Å, 0.24 eV for the lone vacancy of La1 and 0.34 eV for the lone vacancy of La2, and the results above are for those forms. A lower form may still have been missed. Zero-point motion and the entropy of vibrations are left out."]}, "run_times": {"this_property": ["Choice of a supercell: 3 s on 16 vCPUs (Intel Xeon).", "r²SCAN single point, 3 runs (4 atoms, 1,500 k-points): 8 to 15 s each on 4 vCPUs (AMD EPYC), summing to 37 s.", "r²SCAN single point, 2 runs (47 atoms, 5×5×5 k-mesh): 2.0 to 3.0 min each on 16 vCPUs (AMD EPYC).", "r²SCAN relaxation in a fixed cell, 13 runs (12 k-points): from 28 s (48 atoms, 4 steps) to 6.7 min (47 atoms, 12 steps) on 16 vCPUs (AMD EPYC), summing to 34 min.", "r²SCAN single point, 6 runs (5×5×5 k-mesh): from 1.8 min (48 atoms) to 6.8 min (47 atoms) on 16 vCPUs (AMD EPYC), summing to 25 min.", "r²SCAN single point, 7 runs (5×5×5 k-mesh): from 24 min to 69 min (both of those: 47 atoms) on 16 vCPUs (AMD EPYC), summing to 6.0 h.", "r²SCAN relaxation in a fixed cell, 8 runs (12 k-points): from 34 s (48 atoms, 3 steps) to 6.5 min (47 atoms, 12 steps) on 16 vCPUs (AMD EPYC), summing to 26 min.", "Together these used 120 vCPU-hours.", "Its runs, timed or not, include those on the perfect crystal, but not any shared ones behind its elements' energies and its competing phases."]}}